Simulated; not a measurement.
{"formula": "ScZnAl2", "space_group": "Cmcm", "property": "electric field gradients and quadrupole couplings", "method": {"name": "r²SCAN", "program": "dft", "known_error": "In our tests on 74 crystals, 83 quadrupole couplings of various elements lay typically 10% from the measured ones, and within 25% four times in five, though small ones can be far off."}, "notes": ["The gradients are for atoms at rest. Vzz is the tensor's principal value of largest size. A coupling is the size of eQVzz/h, for the isotope's tabulated quadrupole moment Q (Stone, IAEA, INDC(NDS)-0833, 2021)."], "caution": "Some of these results are doubtful; see the notes after them.", "values": {"sites": {"Sc": {"Vzz_1e21_V_per_m2": 1.57, "asymmetry": 0.18, "isotope": "45Sc", "quadrupole_coupling_size_MHz": 8.35, "highest_NQR_line_MHz": 1.78}, "Zn": {"Vzz_1e21_V_per_m2": -1.66, "asymmetry": 0.98, "isotope": "67Zn", "quadrupole_coupling_size_MHz": 4.89, "highest_NQR_line_MHz": 1.3}, "Al": {"Vzz_1e21_V_per_m2": -1.25, "asymmetry": 0.81, "Vzz_axis": "towards a neighbouring Sc", "isotope": "27Al", "quadrupole_coupling_size_MHz": 4.43, "highest_NQR_line_MHz": 1.21}}}, "structure": {"cell": {"a": 5.858, "b": 9.917, "c": 4.632}, "sites": [["Sc", "4c", 0, 0.1652, 0.25], ["Zn", "4c", 0, 0.6647, 0.25], ["Al", "8g", 0.2341, 0.4205, 0.25]], "relaxed_in": "r²SCAN", "starting_structure": "a calculated one from the Open Quantum Materials Database"}, "ground_state": {"method": "r²SCAN", "program": "dft", "energy_above_hull_meV_per_atom": 49, "magnetic_order": "none"}, "notes_on_the_results": {"notes": ["By Löwdin's projections, Al's p orbital along the axis of Vzz holds 0.90 electrons, and the two across it 0.85 each on average. These counts move charge from anions to cations, so they compare only between sites with like neighbours, and to about 0.03 electron. In our tests an imbalance of under 0.2 electron followed the gradient poorly.", "At Sc and Zn, a coarser mesh of k-points may change the gradient by up to a quarter, or by 0.04 × 10²¹ V/m² where it is small.", "Where the asymmetry is near 1, Vzz's sign and axis say little.", "The remaining notes are on the crystal's structure and ground state.", "Another structure of this formula, one from Alexandria in space group P4/mmm, lies 46 meV per atom below the crystal."]}, "run_times": {"this_property": ["r²SCAN single point with electric field gradients, 2 runs (8 atoms): 11 s (1,344 k-points) and 27 s (2,940 k-points) on 16 vCPUs (Intel Xeon).", "r²SCAN single point (8 atoms, 756 k-points): 18 s on 4 vCPUs (Intel Xeon).", "Together these used 11 vCPU-minutes."]}}